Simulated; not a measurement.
{"formula": "Ca7Mg2N6", "space_group": "C2/m", "property": "relaxed structure and formation energy", "method": {"name": "r²SCAN", "program": "dft", "known_error": "On compounds other than oxides and halides in our tests, it missed measured formation enthalpies by 0.06 eV per atom and volumes by 1.6% on average. Its competing phases and elements may have used any of our builds. Put on one zero, their energies agreed within 0.13 meV per atom in nine of ten, but about one magnetic run in fifty ended in another state."}, "notes": ["A learned potential took the relaxation's first steps, and DFT finished it. No distortion of lower symmetry was looked for, except any that an order of spins or orbitals brings, so the crystal may be unstable against one.", "The hull is built from a list of measured and predicted phases of these elements, in the same method. Most of those were relaxed by a learned potential and then loosely by DFT, which in a few left the potential's cell as it was.", "A label such as Ca1 counts that element's sites, in the structure's order.", "The formation energy is relative to fcc Ca, hcp Mg and N₂ molecules.", "Our list of phases has no other structure of this formula, so none was compared.", "The relaxed crystal is itself among the listed phases, one from the Materials Project.", "The gap in r²SCAN is typically 20 to 30% too narrow, by our tests."], "values": {"formation_energy_eV_per_atom": -0.88, "energy_above_hull_meV_per_atom": 81, "cohesive_energy_eV_per_atom": 4.0, "band_gap_eV": 1.65, "gap_is_direct": false, "least_direct_gap_eV": 1.68, "density_g_per_cm3": 2.82, "volume_Å3_per_atom": 16.2, "magnetic_order": "none", "dimensions_of_bonding": 3, "is_polar": false, "nearest_neighbours_Å": {"Mg–N": 2.15, "Ca–N": 2.4}, "neighbours": {"Ca1": "6 N (2 at 2.59 and 4 at 2.76 Å) [CaN₆ octahedron, angles 82 to 98°]", "Ca2": "4 N (2 at 2.42 and 2 at 2.47 Å) [CaN₄, with angles of 90, 98, 102 and 167°]", "Ca3": "4 N (2 at 2.40, 1 at 2.42 and 1 at 2.49 Å) [CaN₄, with angles of 96 to 137°]", "Mg": "4 N (2 at 2.15, 1 at 2.19 and 1 at 2.22 Å) [MgN₄ tetrahedron, angles 103 to 115°]", "N1": "2 Mg at 2.19 and 2.22 Å (77° apart) and 5 Ca (2 at 2.47, 2 at 2.49 and 1 at 2.59 Å)", "N2": "1 Mg at 2.15 Å and 5 Ca (2 at 2.40, 2 at 2.42 and 1 at 2.76 Å)"}, "shortest_distances_of_other_pairs_Å": {"Mg–Mg": 2.74, "Ca–Mg": 2.85, "Ca–Ca": 2.99}, "lowest_mixture_of_other_formulas": [{"formula": "Ca3N2", "space_group": "Ia-3", "share_of_atoms": 0.667, "formation_energy_eV_per_atom": -0.953, "structure_is_from": "the Materials Project"}, {"formula": "CaMg2N2", "space_group": "P-3m1", "share_of_atoms": 0.333, "formation_energy_eV_per_atom": -0.98, "structure_is_from": "the Materials Project"}], "energy_above_that_mixture_meV_per_atom": 81}, "structure": {"cell": {"a": 6.076, "b": 12.546, "c": 6.393, "beta": 94.23}, "sites": [["Ca", "2a", 0, 0, 0], ["Ca", "4h", 0, 0.123, 0.5], ["Ca", "8j", 0.1515, 0.328, 0.8261], ["Mg", "4i", 0.3786, 0, 0.6721], ["N", "4i", 0.2568, 0, 0.3416], ["N", "8j", 0.2412, 0.3554, 0.1966]], "relaxed_in": "r²SCAN", "before_relaxation": {"source": "a calculated one from the Alexandria database", "space_group": "C2/m", "cell": {"a": 6.14, "b": 12.677, "c": 6.421, "beta": 94.67}, "sites": [["Ca", "2a", 0, 0, 0], ["Ca", "4h", 0, 0.1225, 0.5], ["Ca", "8j", 0.1502, 0.3274, 0.825], ["Mg", "4i", 0.3789, 0, 0.6735], ["N", "4i", 0.2554, 0, 0.3402], ["N", "8j", 0.24, 0.355, 0.1965]]}}, "notes_on_the_results": {"notes": ["Through its 6 N, Ca1 shares edges with 8 Ca and 2 Mg, and corners with 8 Ca (Ca–N–Ca 116 to 131°) and 4 Mg. Through its 4 N, Ca2 shares edges with 3 Ca and 2 Mg, and corners with 10 Ca (Ca–N–Ca 79 to 153°) and 2 Mg. Through its 4 N, Ca3 shares edges with 3 Ca and 1 Mg, and corners with 10 Ca (Ca–N–Ca 79 to 153°) and 3 Mg. Through its 4 N, Mg shares edges with 5 Ca and 1 Mg, and corners with 10 Ca.", "No moments survive from a start with parallel spins.", "The band gap is indirect, from the zone-boundary point k = (0, 1, 0.5) to Γ. The least direct gap lies at Γ. Here k is in the reciprocal axes of the conventional cell."]}, "run_times": {"relaxation_and_ground_state": ["The learned potential PET-MAD, first guess at the structure, which DFT may not use (15 atoms): 10 s on 4 vCPUs (Intel Xeon).", "r²SCAN single point (15 atoms, 36 k-points, spin-polarised): 17 s on 4 vCPUs (AMD EPYC).", "r²SCAN single point (15 atoms, 160 k-points): 9 s on 16 vCPUs (AMD EPYC).", "r²SCAN relaxation (15 atoms, 36 k-points, 5 steps): 7 s on 16 vCPUs (AMD EPYC).", "r²SCAN single point with band energies (15 atoms, 36 k-points, bands at 97 k-points): 11 s on 16 vCPUs (AMD EPYC).", "r²SCAN single point with band energies, 2 runs (15 atoms, 36 k-points): 13 s (bands at 27 k-points) and 13 s (bands at 15 k-points) on 4 vCPUs (AMD EPYC).", "Together these used 11 vCPU-minutes."]}}